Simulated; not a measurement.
{"formula": "CaPd2Cu3", "space_group": "P6/mmm", "property": "plasma frequency and Fermi velocity", "method": {"name": "r²SCAN", "program": "The DFT code and BoltzTraP2 26.3.1", "known_error": "In our tests on 28 metals, its plasma frequencies missed the measured ones by 13% in the median and were mostly too high, most of all in the magnets Fe and FeSn, at 1.7 and 2.6 times the measured."}, "notes": ["BoltzTraP2 interpolated the bands from 444 irreducible k-points. The sums over the Fermi surface are at 300 K, without spin–orbit coupling. The plasma frequency is Drude's, unscreened. All electrons are taken to have one mean free path λ, which isn't calculated. Correlations that make electrons heavier are left out."], "values": {"plasma_frequency_eV": 5.28, "rms_fermi_velocity_1e5_m_per_s": 7.46, "resistivity_times_mean_free_path_1e-16_ohm_m2": 13.7, "lowest_plasma_frequency_eV": 5.25, "highest_plasma_frequency_eV": 5.33, "resistivity_times_mean_free_path_along_best_axis_1e-16_ohm_m2": 13.6, "resistivity_times_mean_free_path_along_worst_axis_1e-16_ohm_m2": 13.8}, "structure": {"cell": {"a": 5.096, "c": 4.241}, "sites": [["Ca", "1a", 0, 0, 0], ["Pd", "2c", "1/3", "2/3", 0], ["Cu", "3g", 0.5, 0, 0.5]], "relaxed_in": "r²SCAN", "starting_structure": "a calculated one from the Alexandria database"}, "ground_state": {"method": "r²SCAN", "program": "dft", "energy_above_hull_meV_per_atom": 9, "magnetic_order": "none"}, "notes_on_the_results": {"notes": ["The plasma frequency is 5.25 eV in the ab plane and 5.33 along c, with a root mean square of 5.28. On their own k-mesh, these sums have 0.30 states per eV and atom at the Fermi level.", "The resistivity times λ is 13.6 × 10⁻¹⁶ Ω m² in the ab plane and 13.8 along c, with a harmonic mean of 13.7."]}, "run_times": {"this_property": ["r²SCAN single point with band energies, 4 runs (6 atoms, 576 k-points): from 11 s (bands at 72 k-points) to 28 s (bands at 320 k-points) on 4 vCPUs (AMD EPYC), summing to 76 s.", "r²SCAN single point with band energies (6 atoms, 576 k-points, bands at 444 k-points): 9 s on 16 vCPUs (AMD EPYC).", "BoltzTraP2, band interpolation and Boltzmann transport, 3 runs (6 atoms, 3 bands): from 7 s (189 irreducible k-points) to 9 s (72 irreducible k-points) on 4 vCPUs, summing to 24 s.", "Together these used 9.1 vCPU-minutes."]}}